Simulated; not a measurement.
{"formula": "Ba2Ag2TeSeF2", "space_group": "P4mm", "property": "band gap", "method": {"name": "HSE06, without phonons or spin–orbit coupling, but for the values that name the coupling", "program": "dft", "known_error": "In our tests on 80 compounds of Cu or Ag, HSE06 missed the measured gap by 0.35 eV on average, and was usually too narrow."}, "notes": ["The change that spin–orbit coupling makes to the gap is from HSE06 made self-consistent with it."], "structure": {"cell": {"a": 4.449, "c": 9.616}, "sites": [["Ag", "2c", 0.5, 0, 0], ["Ba", "1a", 0, 0, 0.3269], ["Ba", "1b", 0.5, 0.5, 0.6307], ["Te", "1a", 0, 0, 0.8102], ["Se", "1b", 0.5, 0.5, 0.1773], ["F", "2c", 0.5, 0, 0.4818]], "relaxed_in": "r²SCAN", "starting_structure": "a calculated one from the Open Quantum Materials Database"}, "values": {"band_gap_eV": 2.23, "gap_type": "direct", "valence_top_at": "Γ", "conduction_bottom_at": "Γ", "least_direct_gap_eV": 2.23, "band_gap_with_spin_orbit_eV": 2.04, "least_direct_gap_with_spin_orbit_eV": 2.04}, "ground_state": {"method": "r²SCAN", "program": "dft", "energy_above_hull_meV_per_atom": 4, "band_gap_eV": 1.8, "band_gap_with_spin_orbit_eV": 1.64, "magnetic_order": "none"}, "run_times": {"this_property": ["HSE06 single point with band energies (8 atoms, 75 k-points, bands at 3 k-points): 25 s on 16 vCPUs (AMD EPYC).", "HSE06 single point (8 atoms, 18 k-points): 8 s on 16 vCPUs (AMD EPYC).", "HSE06+SOC single point (8 atoms, 18 k-points): 37 s on 16 vCPUs (AMD EPYC).", "Together these used 19 vCPU-minutes."]}}